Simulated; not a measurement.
{"formula": "TlHgCl3", "space_group": "Pnma", "property": "the band gap in the modified Becke–Johnson potential, a semilocal stand-in for a hybrid", "method": {"name": "the mBJ potential, starting from the crystal as relaxed in r²SCAN+rVV10", "program": "VASP 6.6.1", "run_in": "mBJ", "in_general": "Tran and Blaha's potential (2009) is made for gaps. It is self-consistent on the ground state's structure and magnetic order, without spin–orbit coupling. In our tests against measured gaps, it erred by 0.2 eV without bias for 29 common s–p semiconductors, where r²SCAN was 0.55 too low. mBJ averaged 0.7 too low for wide-gap insulators, 0.4 for empty d shells and 1.3 for copper(I). Open d shells can be far off. VASP gives the potential and its levels, and our own scripts find the band edges.", "caveats": ["The authors of mBJ fitted its two parameters to the measured band gaps of 23 solids, and this crystal may have been among them."]}, "values": {"band_gap_in_mBJ_in_eV": 3.26, "excess_of_the_least_direct_gap_over_the_band_gap_in_mBJ_in_eV": 0}, "structure": {"cell": {"a": 8.911, "b": 4.275, "c": 14.072}, "sites": [["Tl", "4c", 0.0601, 0.25, 0.1704], ["Hg", "4c", 0.3268, 0.25, 0.95], ["Cl", "4c", 0.2201, 0.25, 0.7909], ["Cl", "4c", 0.3441, 0.25, 0.5134], ["Cl", "4c", 0.4594, 0.25, 0.1044]], "relaxed_in": "r²SCAN+rVV10", "starting_structure": "a calculated one from the Materials Project"}, "notes_on_the_results": {"notes": ["Band gap in mBJ, by VASP, on the structure that r²SCAN+rVV10 gave: 3.26 eV, direct, at a point near k = (0, 0, 0.44). Here k is in the reciprocal axes of the conventional cell.", "The potential's strength c, which follows from the cell's mean of |∇ρ|/ρ, is 1.34. Becke and Johnson's own potential has c = 1.", "Band gap in r²SCAN+rVV10 itself, by our DFT code in the ground state: 2.76 eV, direct, at the zone-boundary point k = (0, 0, 0.5)."]}, "run_times": {"this_calculation": ["VASP, mBJ ground state and band-edge search (20 atoms, 16 k-points): 9.6 min on 16 vCPUs (AMD EPYC)."]}}